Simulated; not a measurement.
{"formula": "Zr3Pd4Bi2Sb2", "space_group": "I-42m", "property": "phonon spectrum", "method": {"name": "harmonic phonons by finite displacements in r²SCAN", "program": "The DFT code for the forces and phonopy 4.13 for the interpolation, with our own scripts for the force constants and sums", "known_error": "In our tests of r²SCAN on insulators without moments, the highest optical frequency at Γ, without any longitudinal shift, was typically 1.3% from the measured one (91 crystals) and the entropy at 298 K 1.2% (62), with nine in ten within about 6 and 4%, but one soft polar mode was 30% too low."}, "notes": ["The force constants are from frozen waves at 4 distinct wavevectors, on a superlattice that is at least 12 Å across.", "The LO–TO splitting is from Born charges and ε∞ found by perturbation theory with r²SCAN.", "The optical frequencies at Γ are without the shift of the longitudinal modes.", "The sums over the modes are given whether or not the crystal survives to each temperature, and leave out anharmonicity and thermal expansion.", "An instability between the calculated wavevectors could be missed, as could a weak one to a uniform strain.", "The Debye temperature is that of a Debye spectrum with the same mean frequency, and can lie far from the usual one, which rests on the sound waves.", "The dispersion's lines are in the reciprocal axes of the conventional cell, and run from Γ up to the wave that doubles the primitive cell. A point with * is interpolated, which is least sure for the lowest branches, and can make a real mode imaginary. At ζ = 0 the longitudinal modes have their shift for that direction.", "Wavevectors q are in the reciprocal axes of the conventional cell.", "The vibrations are calculated without spin–orbit coupling, which can shift them with such heavy atoms."], "caution": "The crystal's structure or ground state is in some doubt; see the notes after the results.", "values": {"has_imaginary_modes": false, "highest_frequency_cm-1": 213, "optical_frequencies_at_gamma_cm-1": [76, 83, 83, 92, 92, 100, 106, 106, 108, 126, 130, 130, 138, 138, 145, 153, 163, 163, 164, 175, 180, 180, 190, 190, 191, 194, 194, 204, 208, 208], "highest_longitudinal_frequency_at_gamma_cm-1": 213, "frequencies_at_zone_boundary_cm-1": {"q = (1/2, 0, 1/2)": [48, 57, 64, 66, 79, 86, 88, 90, 96, 103, 106, 116, 128, 129, 131, 135, 138, 148, 151, 158, 161, 164, 166, 180, 184, 188, 192, 194, 195, 199, 206, 208, 210], "q = (0, 0, 1)": [49, 49, 65, 65, 71, 80, 86, 86, 103, 108, 108, 115, 128, 130, 133, 133, 145, 147, 147, 147, 161, 161, 167, 168, 187, 187, 191, 195, 195, 206, 207, 207, 212], "q = (1/2, 1/2, 0)": [57, 57, 70, 70, 70, 74, 76, 80, 102, 111, 113, 120, 129, 129, 130, 146, 149, 151, 153, 155, 161, 167, 168, 169, 183, 188, 191, 192, 194, 199, 208, 210, 210]}, "dispersion_cm-1": {"(ζ, 0, 0)": {"ζ = 0": [0, 0, 0, 76, 83, 83, 92, 92, 100, 106, 107, 107, 126, 130, 131, 138, 138, 145, 153, 163, 163, 164, 175, 180, 180, 190, 191, 192, 194, 198, 204, 208, 213], "ζ = 1/2*": [52, 56, 59, 73, 73, 85, 90, 93, 96, 99, 105, 118, 127, 128, 131, 135, 141, 149, 152, 156, 163, 163, 170, 177, 185, 187, 190, 191, 197, 201, 207, 207, 210], "ζ = 1": [49, 49, 65, 65, 71, 80, 86, 86, 103, 108, 108, 115, 128, 130, 133, 133, 145, 147, 147, 147, 161, 161, 167, 168, 187, 187, 191, 195, 195, 206, 207, 207, 212]}, "(ζ, ζ, 0)": {"ζ = 0": [0, 0, 0, 76, 83, 83, 92, 92, 100, 106, 107, 107, 126, 130, 131, 138, 138, 145, 153, 163, 163, 164, 175, 180, 180, 190, 191, 192, 194, 198, 204, 208, 213], "ζ = 1/4*": [34, 40, 67, 70, 75, 87, 88, 92, 95, 100, 105, 110, 128, 129, 135, 138, 143, 143, 157, 160, 162, 163, 174, 179, 182, 188, 192, 193, 194, 197, 206, 207, 211], "ζ = 1/2": [57, 57, 70, 70, 70, 74, 76, 80, 102, 111, 113, 120, 129, 129, 130, 146, 149, 151, 153, 155, 161, 167, 168, 169, 183, 188, 191, 192, 194, 199, 208, 210, 210]}, "(0, 0, ζ)": {"ζ = 0": [0, 0, 0, 76, 83, 83, 92, 92, 100, 106, 106, 107, 126, 130, 130, 138, 138, 145, 153, 163, 163, 166, 175, 180, 180, 190, 190, 194, 194, 199, 208, 208, 209], "ζ = 1/2*": [30, 30, 53, 74, 77, 77, 88, 88, 105, 106, 107, 107, 129, 131, 131, 138, 143, 143, 152, 155, 162, 162, 165, 173, 188, 188, 195, 195, 195, 200, 207, 207, 210], "ζ = 1": [49, 49, 65, 65, 71, 80, 86, 86, 103, 108, 108, 115, 128, 130, 133, 133, 145, 147, 147, 147, 161, 161, 167, 168, 187, 187, 191, 195, 195, 206, 207, 207, 212]}}, "density_of_states": {"bin_width_cm-1": 20, "percent_of_modes": [0, 1, 5, 10, 10, 9, 13, 12, 12, 17, 10]}, "mean_frequency_cm-1": 138, "mean_frequency_by_element_cm-1": {"Zr": 166, "Pd": 141, "Bi": 102, "Sb": 128}, "debye_temperature_of_the_mean_frequency_K": 265, "widest_gap_cm-1": 0, "zero_point_energy_meV_per_atom": 25.7, "vibrational_free_energy_meV_per_atom": {"50 K": 25, "100 K": 20, "200 K": -2, "298 K": -36, "600 K": -183, "1000 K": -438}, "vibrational_entropy_J_per_K_mol_atoms": {"50 K": 4.5, "100 K": 13.9, "200 K": 28.3, "298 K": 37.6, "600 K": 54.7, "1000 K": 67.3}, "isochoric_heat_capacity_J_per_K_mol_atoms": {"50 K": 9.0, "100 K": 17.9, "200 K": 22.8, "298 K": 23.9, "600 K": 24.7, "1000 K": 24.9}, "isochoric_specific_heat_at_298_K_J_per_g_K": 0.193, "mean_on_site_force_constant_N_per_m": {"Zr": 158, "Pd": 137, "Bi": 150, "Sb": 131}, "rms_displacement_along_one_axis_at_298_K_Å": {"Zr": 0.073, "Pd": 0.081, "Bi": 0.078, "Sb": 0.08}, "rms_displacement_along_one_axis_at_0_K_Å": {"Zr": 0.036, "Pd": 0.037, "Bi": 0.031, "Sb": 0.036}, "rms_displacement_by_axis_at_298_K_Å": {"Zr": {"c": 0.073, "perpendicular to c": 0.074}, "Pd": {"c": 0.082, "perpendicular to c": 0.081}, "Bi": {"c": 0.086, "perpendicular to c": 0.074}, "Sb": {"c": 0.072, "perpendicular to c": 0.084}}}, "structure": {"cell": {"a": 6.44, "c": 12.498}, "sites": [["Zr", "2a", 0, 0, 0], ["Zr", "4d", 0, 0.5, 0.25], ["Pd", "8i", 0.2362, 0.2362, 0.1255], ["Bi", "4e", 0, 0, 0.2669], ["Sb", "4c", 0, 0.5, 0]], "relaxed_in": "r²SCAN", "starting_structure": "a calculated one from the Open Quantum Materials Database"}, "ground_state": {"method": "r²SCAN", "program": "dft", "energy_above_hull_meV_per_atom": 10, "magnetic_order": "none"}, "notes_on_the_results": {"notes": ["The zone's boundary is listed only where a wave doubles the cell. The softest mode there has 39% of its kinetic energy on Bi, 30% on Pd, 16% on Sb and 15% on Zr.", "The spectrum has no gap wider than 6 cm⁻¹.", "The remaining notes are on the crystal's structure and ground state.", "Without spin–orbit coupling, a narrow gap in r²SCAN of a compound of Sb, Te, Hg or Tl can be too wide as well as too narrow."]}, "run_times": {"this_property": ["r²SCAN single point (11 atoms, 256 k-points): 66 s on 4 vCPUs (Intel Xeon).", "r²SCAN single point, 45 runs: from 16 s (11 atoms, 256 k-points) to 3.2 min (22 atoms, 128 k-points) on 16 vCPUs, summing to 57 min.", "r²SCAN DFPT permittivity and Born charges with their ground state (11 atoms, 5×5×5 k-mesh, further k-points of its own for the field's response): 58 s on 16 vCPUs (Intel Xeon).", "phonopy, phonon spectrum and thermal properties from given force constants (11 atoms): 2 s on 4 vCPUs (AMD EPYC).", "phonopy, phonon density of states from given force constants (11 atoms): 2 s on 4 vCPUs (AMD EPYC).", "phonopy, phonon dispersion from given force constants (11 atoms): 2 s on 4 vCPUs (AMD EPYC).", "Together these used 15 vCPU-hours."]}}